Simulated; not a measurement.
{"formula": "Ag3CoF6", "space_group": "P2_1/c", "property": "orbital make-up of the electronic states", "method": {"name": "r²SCAN+U (U = 2.3 eV on Co), with Löwdin's projections of the states", "program": "our DFT code", "known_error": "In our tests on eleven compounds of Cr to Ni, VASP's U, which acts on other orbitals than our DFT code's, gave the d states 1 to 9 points more of the valence edge, in one made the lowest empty state another band's, and moved the d states' centre up by up to 0.4 eV and the anion's p down by up to 0.6 in the five where those were compared, while another choice of orbitals often changes a share by 10 to 60% of itself."}, "notes": ["Our DFT code projects the states on free atoms' orbitals, made orthogonal by Löwdin's method, and our own script averages over energy, so counts and shares are approximate.", "A shell's centre is the mean energy of the middle 80% of its filled states, over all its element's atoms, and its marks are the means around their 10% and 90% points. Its count includes its share of the bonds, so a formally empty shell has one too.", "What a shell has below the lowest energy that is counted, as in the 2s bands of N, O and F, is left out, so its count can be short.", "Energies are from the valence-band top, and states are counted down to −12 eV. A shell may have gaps between its marks, so its centre is a mean and needn't be a level. Weight in a distant band can pull a mark far out, and the centre too.", "The U lowers the filled states of the shell that it acts on and raises the empty ones, so these figures depend on its size.", "The shares of the highest filled and the lowest empty state are means over any states that are degenerate with them. Those within 0.3 eV can differ, since a flatter band nearby can outweigh that state.", "The rest of the states lies in shells that aren't named, such as most elements' outer s, or in no orbital, as between the atoms. Most metals' empty p shells aren't projected on, so their neighbours' counts and shares take in part of that weight.", "The remaining notes are on the crystal's structure and ground state.", "In our tests on five chlorides and bromides, the gap in r²SCAN with a U was up to 1.5 eV too narrow. We have tested no fluoride, whose gap may be several eV too narrow.", "r²SCAN+U can choose the wrong magnetic order, or give one to a crystal that really has none."], "caution": "The crystal's structure or ground state is in some doubt; see the notes after the results.", "structure": {"cell": {"a": 5.738, "b": 6.019, "c": 9.351, "beta": 122.15}, "sites": [["Ag", "2a", 0, 0, 0], ["Ag", "4e", 0.2105, 0.0744, 0.7453], ["Co", "2d", 0.5, 0, 0.5], ["F", "4e", 0.1661, 0.1605, 0.4464], ["F", "4e", 0.2959, 0.7355, 0.436], ["F", "4e", 0.4027, 0.0499, 0.2685]], "relaxed_in": "r²SCAN+U (U = 2.3 eV on Co)", "starting_structure": "a calculated one from the Alexandria database"}, "values": {"filled_shells": {"Ag 4d": {"electrons_per_atom": 9.9, "centre_eV": -0.89, "lower_mark_eV": -2.7, "upper_mark_eV": -0.3}, "Co 3d": {"electrons_per_atom": 6.7, "centre_eV": -5.56, "lower_mark_eV": -7.7, "upper_mark_eV": -1.9}, "F 2p": {"electrons_per_atom": 5.7, "centre_eV": -4.02, "lower_mark_eV": -5.6, "upper_mark_eV": -1.8}}, "shares_within_0.3_eV_of_the_valence_band_top_percent": {"Ag 4d": 77, "F 2p": 21, "Co 3d": 2, "the rest": 1}, "shares_within_0.3_eV_of_the_conduction_band_bottom_percent": {"Co 3d": 86, "F 2p": 10, "Ag 4d": 2, "the rest": 1}, "shares_of_the_highest_filled_state_percent": {"Ag 4d": 72, "F 2p": 25, "Co 3d": 2, "the rest": 1}, "shares_of_the_lowest_empty_state_percent": {"Co 3d": 88, "F 2p": 9, "Ag 4d": 1, "the rest": 1}}, "ground_state": {"method": "r²SCAN+U", "program": "our DFT code", "energy_above_hull_meV_per_atom": 0, "magnetic_order": "antiferromagnetic"}, "notes_on_the_results": {"notes": ["The remaining notes are on the crystal's structure and ground state.", "The electrons with a U may settle in several states, and this is the lowest that a search found in this cell."]}, "run_times": {"this_property": ["Our DFT code, r²SCAN+U single point with density of states (20 atoms, 80 k-points, 630-point k-mesh for the density of states, spin-polarised): 2.0 min on 16 vCPUs (AMD EPYC)."]}}